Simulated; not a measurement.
{"formula": "CeCdBr6", "space_group": "C2/m", "property": "one free layer's structure and bands, and the energy to peel it off the crystal", "method": {"name": "r²SCAN+rVV10, with HSE06 for the gap that is marked so", "program": "dft", "known_error": "In our tests its exfoliation energies lay within the wide scatter of measurements for three crystals and 35% under the one measurement for a fourth, the gaps of 11 monolayers were on average a fifth narrower than tunnelling spectra give on a substrate (which itself narrows them), and the ionisation energies of three dichalcogenides were within 0.15 eV of the usual values on a substrate, so that with the narrow gaps their affinities came out 0.4 to 0.6 eV too large, while wide-gap BN's ionisation energy was 1.5 eV too small. Those tests were all without HSE06."}, "notes": ["Here k is in the reciprocal vectors of the layer's cell.", "The layer's values leave out spin–orbit coupling.", "The shortest contact between the crystal's layers is Br–Br.", "The layer was relaxed with about 14 Å of vacuum between its images, keeping its symmetry, and wasn't tested for distortions or unstable vibrations. Its cell is converged to about 0.3% by its stress, with any steps made between relaxations in fixed cells.", "The space group and the ground state are the bulk crystal's, as are the sizes of the errors in the later notes, though their warnings about the method hold for the layer too.", "The remaining notes are on the crystal's structure and ground state.", "r²SCAN leaves the 4f electron of trivalent Ce at the Fermi level, which can make an insulator a metal. A partly filled 4f shell has several states in r²SCAN, and a calculation can end in one that is up to 0.1 eV per atom above the lowest.", "The gap of a halide in r²SCAN+rVV10 is typically 25 to 35% too narrow, by our tests."], "caution": "Some of these results are doubtful; see the notes after them.", "values": {"exfoliation_energy_meV_per_Å2": 13.1, "exfoliation_energy_meV_per_atom": 73, "layer_band_gap_eV": 1.2, "layer_gap_is_direct": true, "layer_valence_top_at": "k = (0.5, −0.5)", "layer_conduction_bottom_at": "k = (0.5, −0.5)", "layer_band_gap_hse06_eV": 2.32, "layer_ionisation_energy_eV": 7.48, "layer_electron_affinity_eV": 6.28, "layer_magnetic_order": "none", "layer_thickness_between_outermost_nuclei_Å": 3.9, "layer_strain_when_freed_percent": {"least": -0.2, "greatest": -0.1}, "layer_spacing_in_the_crystal_Å": 5.85, "shortest_contact_between_layers_Å": 3.9}, "structure": {"free_layer": {"layer_group_in_its_standard_setting": "cmmm", "cell": {"a": 6.832, "b": 6.832, "gamma": 109.2}, "columns": ["element", "x", "y", "height_Å"], "atoms": [["Ce", 0.0, 0.0, 0.0], ["Cd", 0.5, 0.5, 0.0], ["Br", 0.2549, 0.2549, -1.952], ["Br", 0.7451, 0.7451, -1.952], ["Br", 0.2465, 0.7534, 0.0], ["Br", 0.7534, 0.2465, 0.0], ["Br", 0.2549, 0.2549, 1.952], ["Br", 0.7451, 0.7451, 1.952]], "relaxed_in": "r²SCAN+rVV10"}, "bulk_crystal": {"cell": {"a": 6.841, "b": 11.695, "c": 6.841, "beta": 109.22}, "sites": [["Ce", "2a", 0, 0, 0], ["Cd", "2d", 0, 0.5, 0.5], ["Br", "4i", 0.2467, 0, 0.7537], ["Br", "8j", 0.245, 0.3335, 0.7449]], "relaxed_in": "r²SCAN+rVV10", "starting_structure": "a calculated one from the Alexandria database"}}, "ground_state": {"method": "r²SCAN+rVV10", "program": "dft", "energy_above_hull_meV_per_atom": 49, "magnetic_order": "none"}, "notes_on_the_results": {"notes": ["Where the edges lie is less sure than the gap, since other valleys may come close.", "In HSE06, by the DFT code, at the same positions and without spin–orbit coupling, the layer's gap is 2.32 eV, direct or nearly so. The crystal's gap in HSE06 is 2.30 eV.", "The remaining notes are on the crystal's structure and ground state.", "Its Ce comes out tetravalent, with no moment, which is doubtful in a compound without N, O, F or Cl: in our tests Ce was trivalent in all 30 such compounds that had a gap and a measured structure, though most of their formulas ask for that. So the real crystal, if it exists, may have moments on Ce, and then a narrower gap or none, whatever the method's usual error."]}, "run_times": {"this_property": ["r²SCAN+rVV10 single point, 5 runs (8 atoms): from 17 s (80 k-points) to 27 s (16 k-points, cell with vacuum) on 4 vCPUs (Intel Xeon), summing to 1.8 min.", "r²SCAN+rVV10 relaxation in a fixed cell, 4 runs (8 atoms, 16 k-points, cell with vacuum): from 20 s (4 steps) to 35 s (5 steps) on 4 vCPUs (Intel Xeon), summing to 1.8 min.", "r²SCAN+rVV10 single point with band energies (8 atoms, 16 k-points, bands at 27 k-points, cell with vacuum): 18 s on 16 vCPUs (Intel Xeon).", "r²SCAN+rVV10 single point with band energies (8 atoms, 16 k-points, bands at 8 k-points, cell with vacuum): 35 s on 4 vCPUs (Intel Xeon).", "HSE06 single point with band energies (8 atoms, 16 k-points, bands at 1 k-point, cell with vacuum): 79 s on 32 vCPUs (Intel Xeon).", "HSE06 single point with band energies (8 atoms, 63 k-points, bands at 6 k-points): 2.8 min on 16 vCPUs (Intel Xeon).", "Together these used 1.8 vCPU-hours."]}}